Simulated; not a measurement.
{"formula": "ZrMn4Al", "space_group": "F-43m", "property": "magnetic moments under pressure", "method": {"name": "r²SCAN, from cells of slightly less and more volume with the shape and atoms relaxed, at 0 K", "program": "dft", "known_error": "In our tests of r²SCAN on three strongly magnetic metals, the net moment's fall with pressure was within 12% of the measured one in two of them, but three times too small in YFe₂, and in 29 crystals whose d ln m/d ln V was 1 or more, another meta-GGA found no magnetic order in half, and typically differed by a factor of two in the rest."}, "notes": ["r²SCAN can give V, Cr or Mn moments that are too large, or that the real metal lacks, and may then make it far too soft. In one test, on ten metals in which a third or more of the atoms were of those elements and had at least 1 μB, three bulk moduli were 24 to 43% below the measured ones, and the rest within 18%.", "The remaining notes are on the crystal's structure and ground state.", "r²SCAN can give a metal moments that are too large, or that the real one lacks, and can choose the wrong order."], "caution": "The crystal's structure or ground state is in some doubt; see the notes after the results.", "values": {"log_moment_slope_with_log_volume": 2.17, "hydrostatic_bulk_modulus_GPa": 49.6}, "structure": {"cell": {"a": 7.09}, "sites": [["Zr", "4a", 0, 0, 0], ["Mn", "16e", 0.6235, 0.6235, 0.6235], ["Al", "4c", 0.25, 0.25, 0.25]], "relaxed_in": "r²SCAN", "starting_structure": "a calculated one from the Alexandria database"}, "ground_state": {"method": "r²SCAN", "program": "dft", "energy_above_hull_meV_per_atom": 82, "magnetic_order": "antiferromagnetic"}, "notes_on_the_results": {"notes": ["With 2% less and more volume (steps of 0.02 in ln V), and the shape and atoms relaxed, in the same magnetic order, the pressure changes by +1.11 and −0.88 GPa, which is a bulk modulus of 49.6 GPa.", "The integral of the spin density's size, which is 2.12 μB per atom, changes by −4.38% when squeezed and by +4.31% when stretched, so d ln m/d ln V is 2.17.", "The remaining notes are on the crystal's structure and ground state.", "In its magnetic order, a distortion strains the crystal by up to 1.3% and shifts atoms by up to 0.04 Å, which is averaged out in the structure that is given."]}, "run_times": {"this_property": ["r²SCAN relaxation in a fixed cell, 5 runs (12 atoms, 490 k-points, spin-polarised): from 21 s (2 steps) to 1.7 min (3 steps) on 16 vCPUs, summing to 4.0 min."]}}